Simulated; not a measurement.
{"formula": "La3YBi3", "space_group": "P2_13", "property": "electric field gradients and quadrupole couplings", "method": {"name": "r²SCAN+rVV10", "program": "dft", "known_error": "In our tests on 74 crystals, none a known magnet or with a U, 83 quadrupole couplings lay typically 10% from the measured ones, but small ones can be far off, and in four salts with nearly degenerate d orbitals Fe's Mössbauer splittings were mostly 1.6 to 3 times too large."}, "notes": ["The gradients are for atoms at rest. Vzz is the tensor's principal value of largest size. A coupling is the size of eQVzz/h, for the isotope's tabulated quadrupole moment Q (Stone, IAEA, INDC(NDS)-0833, 2021, and for Bi arXiv:2503.19488). A site's number counts its element's sites in the structure's order. The gradients are calculated with harder PAW data than usual, which can change the gradients at elements other than Bi by about a tenth.", "Spin–orbit coupling is left out, which can move the gradients at and beside Bi. In our tests it moved some heavy elements' by next to nothing, and Bi's in Bi₂Se₃ by over half.", "At La1, La2, La3 and Y, a coarser mesh of k-points may change the gradient by up to a quarter, or by 0.04 × 10²¹ V/m² where it is small.", "The gradients are those of the magnetic state, whose order, uneven filling of the orbitals or slight distortion can give a site a gradient or an asymmetry that the structure's symmetry forbids. Where it makes a site's atoms differ, the largest is given. An NQR line leaves out the hyperfine field of that order, which would split it."], "caution": "Some of these results are doubtful; see the notes after them.", "structure": {"cell": {"a": 9.747}, "sites": [["La", "4a", 0.0712, 0.0712, 0.0712], ["La", "4a", 0.3175, 0.3175, 0.3175], ["La", "4a", 0.5732, 0.5732, 0.5732], ["Y", "4a", 0.8226, 0.8226, 0.8226], ["Bi", "12b", 0.0074, 0.7482, 0.1208]], "relaxed_in": "r²SCAN+rVV10", "starting_structure": "a calculated one from the Alexandria database"}, "values": {"sites": {"La1": {"Vzz_1e21_V_per_m2": -2.51, "asymmetry": 0.0, "isotope": "139La", "quadrupole_coupling_size_MHz": 12.5, "highest_NQR_line_MHz": 2.68}, "La2": {"Vzz_1e21_V_per_m2": -0.94, "asymmetry": 0.0, "isotope": "139La", "quadrupole_coupling_size_MHz": 4.67, "highest_NQR_line_MHz": 1.0}, "La3": {"Vzz_1e21_V_per_m2": -2.98, "asymmetry": 0.0, "isotope": "139La", "quadrupole_coupling_size_MHz": 14.8, "highest_NQR_line_MHz": 3.18}, "Y": {"Vzz_1e21_V_per_m2": -0.04}, "Bi": {"Vzz_1e21_V_per_m2": 18.6, "asymmetry": 0.71, "Vzz_axis": "at 62° to its shortest bond (to Y)", "isotope": "209Bi", "quadrupole_coupling_size_MHz": 190, "highest_NQR_line_MHz": 30.3}}}, "ground_state": {"method": "r²SCAN+rVV10", "program": "dft", "energy_above_hull_meV_per_atom": 49, "magnetic_order": "ferromagnetic"}, "notes_on_the_results": {"notes": ["By Löwdin's projections, Bi's p orbital along the axis of Vzz holds 1.25 electrons, and the two across it 1.27 each on average. These counts move charge from anions to cations, so they compare only between sites with like neighbours, and to about 0.03 electron. In our tests an imbalance of under 0.2 electron followed the gradient poorly.", "At Y the asymmetry comes out as 0.00. Only Vzz is given as a value, and it shows only that the gradient is near zero, since in a metal so small a one may be mostly the k-mesh's noise.", "The remaining notes are on the crystal's structure and ground state.", "DFT often gives a metal weak moments that the real one lacks, so this one's may not be real."]}, "run_times": {"this_property": ["r²SCAN+rVV10 single point with electric field gradients, 2 runs (28 atoms, spin-polarised, 800 eV cutoff): 12 min (54 k-points) and 15 min (108 k-points) on 16 vCPUs (Intel Xeon).", "r²SCAN+rVV10 single point (28 atoms, 128 k-points, spin-polarised): 3.8 min on 16 vCPUs (Intel Xeon).", "Together these used 8.1 vCPU-hours."]}}